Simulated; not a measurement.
{"material": "amorphous Hf₇₇Al₁₂Ti₁₁ oxide", "nominal_atomic_percent": {"Al": 4.08, "Hf": 26.19, "O": 65.99, "Ti": 3.74}, "how_its_cells_were_made": "The learned potential PET-MAD-S 1.6 cooled 6 melts of about 100 atoms (starting temperature 4100 to 4500 K) at 91 to 99 K/ps, with its pressure corrected to DFT's, to 45% of their starting temperature, and then to 300 K in a few ps. VASP, in r²SCAN+rVV10 without spin, then relaxed each glass's atoms and volume at 0 K. Springs kept the hot anions from pairing. So fast a quench leaves more disorder than a real glass has, and the composition may really crystallise or unmix.", "cell": "Number 5 of 6. One cell's values scatter about the glass's.", "atoms_in_the_cell": {"Al": 4, "Hf": 26, "O": 66, "Ti": 4}, "structure": {"method": "A learned potential's quench, last relaxed in r²SCAN+rVV10 by our DFT code.", "cubic_cell_side_angstrom": 10.641, "positions_angstrom": {"Al": [[0.19, 8.62, 4.11], [1.91, 8.76, 6.6], [1.2, 9.66, 9.2], [4.0, 8.64, 8.36]], "Hf": [[4.7, 3.54, 10.61], [1.01, 5.36, 4.58], [2.54, 5.35, 7.54], [9.99, 8.5, 1.15], [0.17, 5.06, 0.51], [7.33, 5.66, 2.51], [10.11, 4.74, 7.46], [6.52, 8.82, 2.8], [4.28, 0.34, 0.25], [1.91, 2.79, 2.37], [5.86, 5.09, 7.95], [4.49, 3.79, 5.03], [2.77, 6.87, 10.56], [4.06, 5.97, 2.67], [1.82, 2.22, 9.5], [2.92, 9.12, 3.11], [6.42, 7.81, 10.42], [7.85, 4.23, 10.29], [4.85, 7.19, 5.6], [8.42, 6.99, 5.59], [6.99, 2.25, 2.31], [7.82, 3.31, 5.47], [10.14, 1.1, 4.17], [6.92, 9.67, 7.02], [9.86, 1.44, 0.82], [4.06, 0.92, 7.56]], "O": [[6.16, 3.71, 6.46], [8.74, 5.09, 5.94], [6.36, 4.18, 1.27], [4.64, 7.35, 9.54], [2.48, 8.49, 9.42], [3.23, 10.49, 1.83], [3.55, 3.87, 3.19], [2.05, 0.3, 10.06], [6.96, 5.96, 9.54], [0.67, 3.08, 0.47], [4.01, 2.0, 9.26], [0.51, 9.18, 7.59], [4.08, 4.67, 8.85], [7.58, 7.22, 3.8], [8.36, 0.16, 7.96], [6.63, 6.56, 6.44], [6.59, 0.25, 2.92], [1.65, 5.56, 9.48], [4.38, 5.42, 6.49], [1.7, 8.99, 4.91], [0.62, 1.21, 2.26], [9.67, 4.59, 9.5], [0.71, 6.92, 0.75], [3.15, 7.6, 1.73], [4.73, 8.04, 3.67], [10.37, 8.85, 9.85], [5.47, 5.5, 4.08], [8.68, 8.75, 6.48], [0.08, 3.72, 5.47], [5.52, 1.78, 0.89], [5.27, 8.5, 7.09], [9.67, 9.87, 4.1], [1.6, 1.98, 4.29], [9.28, 10.28, 1.0], [8.81, 3.07, 7.46], [2.74, 6.41, 4.2], [8.89, 5.28, 1.22], [5.88, 2.41, 4.15], [3.09, 9.85, 7.26], [2.48, 4.25, 5.68], [3.69, 5.19, 0.8], [0.11, 1.18, 6.22], [10.28, 6.97, 4.42], [3.73, 2.17, 5.97], [1.22, 3.66, 7.89], [8.92, 1.81, 2.68], [7.54, 8.59, 8.91], [3.03, 7.39, 7.02], [8.4, 1.49, 5.25], [2.09, 1.46, 7.63], [0.85, 8.82, 2.5], [6.58, 9.41, 4.95], [5.85, 0.68, 6.55], [8.02, 7.93, 1.35], [0.85, 6.02, 6.59], [5.65, 9.36, 0.94], [3.05, 2.49, 0.7], [0.88, 4.57, 2.59], [4.84, 10.14, 9.07], [6.32, 3.52, 9.21], [8.15, 2.43, 0.43], [10.47, 1.39, 9.29], [5.84, 6.79, 1.67], [7.78, 4.01, 3.53], [9.37, 6.72, 7.87], [4.09, 10.47, 4.32]], "Ti": [[9.56, 1.39, 7.63], [9.36, 8.43, 8.24], [1.64, 2.48, 6.08], [5.66, 0.49, 4.62]]}}, "density": {"method": "The volume that VASP's r²SCAN+rVV10 gave after the learned potential's quench.", "known_error": "It was 4% from the measured density (root mean square) in 45 oxide glasses and dense films.", "g_per_cm3": 8.26}, "thermal_conductivity": {"method": "Calculated by the harmonic theory of Allen and Feldman, in r²SCAN+rVV10 without spin, by our plane-wave PAW DFT code. That relaxed the cell's atoms again at its volume, to 0.003 eV/Å, and found its force constants by perturbation theory, at 500 eV and Γ. They were interpolated to 4×4×4 wavevectors, with the long-ranged forces of the Born charges. A mode's diffusivity sums its couplings to the others by the heat flux, and we gave that sum's delta function a Gaussian's standard deviation of 1.2 meV, which is four spacings of the lower half of the modes. The modes have Bose–Einstein statistics, and the structure is frozen at every temperature. Anharmonicity, the long free paths of sound waves, any electrons' heat and a film's interfaces are left out.", "known_error": "It usually reads low, and it failed its check on films. For about 55 bulk oxide glasses at room temperature, it gave a median 0.8 of the measured value, and 0.65 to 1.1 for eight in ten. About a quarter of those were measured as diffusivities, which we multiplied by our own heat capacities. For 19 oxide and nitride films the median was 0.8 too, but that range was 0.5 to 1.6, and it predicted the changes between one laboratory's films no better than assuming none. In–Zn and In–Ga–Zn oxides read 0.45 to 0.75, and no oxide of Hf or Zr could be checked. Other temperatures are nearly unchecked, and the cold values can be much lower still, as Si₃N₄'s was at 100 K.", "at_300_k_w_per_m_k": 0.899, "along_x_y_and_z_at_300_k_w_per_m_k": [0.889, 0.859, 0.948], "by_temperature_w_per_m_k": {"100 K": 0.424, "150 K": 0.596, "200 K": 0.729, "250 K": 0.827, "300 K": 0.899, "400 K": 0.99, "500 K": 1.04, "600 K": 1.07}}, "dielectric_response": {"method": "Perturbation theory in r²SCAN+rVV10 by our DFT code, on a shifted 2×2×2 mesh, with the ions' part from the harmonic modes at Γ. One soft mode can dominate that part in a cell.", "known_error": "These weren't themselves checked against measurements. In 356 oxide cells both constants were a median 2% above those of a method in VASP, whose static constant erred by about 25% against measured oxides. That one was 1.6 to 1.8 times too high for five of nine films with much La or Zr, and only 0.4 to 0.6 of the four highest measured constants, those of Nb₂O₅, SrTa₂O₆, LaLuO₃ and a bismuth borate.", "electronic_dielectric_constant": 4.34, "static_dielectric_constant": 19.5, "mean_born_charges_e": {"Al": 2.99, "Hf": 5.01, "O": -2.43, "Ti": 4.47}}, "run_times": ["r²SCAN+rVV10 relaxation, perturbation theory with a field and Allen–Feldman sums in our DFT code (100 atoms): 855 s on 16 vCPUs (AMD EPYC)."]}